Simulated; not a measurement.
{"formula": "Sc2CSe", "space_group": "R-3m", "property": "Bader charges", "method": {"name": "r²SCAN, with Bader's analysis of the density", "program": "our DFT code", "known_error": "In our tests on over 100 crystals, our DFT code's and VASP's mean charges of an element differed by 0.01 e in the median, and by about 0.3 e at most, in perchlorates, where our DFT code's match a calculation with all the electrons."}, "notes": ["A Bader charge is not an oxidation state: in a salt it's usually smaller, and in an alloy it also counts how the atoms share the space.", "Our own script averages the atoms' charges, and gives any maximum of the density on a bond between two like atoms of a non-metal or metalloid to those atoms.", "Electrons between the atoms, as in an electride, count as an atom's unless the density has a maximum there."], "caution": "The crystal's structure or ground state is in some doubt; see the notes after the results.", "values": {"mean_charges_e": {"Sc": 1.75, "C": -2.18, "Se": -1.32}, "mean_basin_volumes_Å3": {"Sc": 10.1, "C": 18.9, "Se": 26.4}}, "structure": {"cell": {"a": 3.509, "c": 18.384}, "sites": [["Sc", "6c", 0, 0, 0.2675], ["C", "3a", 0, 0, 0], ["Se", "3b", 0, 0, 0.5]], "relaxed_in": "r²SCAN", "starting_structure": "a calculated one from the Alexandria database"}, "ground_state": {"method": "r²SCAN", "program": "our DFT code", "energy_above_hull_meV_per_atom": 7, "magnetic_order": "none"}, "notes_on_the_results": {"notes": ["The remaining notes are on the crystal's structure and ground state.", "The crystal lies 7 meV per atom above another structure of this formula, one from OQMD in space group P6_3/mmc."]}, "run_times": {"this_property": ["Our DFT code, r²SCAN single point with Bader charges (4 atoms, 4,000 k-points): 22 s on 4 vCPUs (Intel Xeon)."]}}